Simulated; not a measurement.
{"formula": "CaSO4", "space_group": "P6_222", "property": "elastic stiffness", "method": {"name": "r²SCAN, from the stresses under strains of about 1% with the atoms relaxed, at 0 K", "program": "dft", "known_error": "In our tests of r²SCAN on semiconductors and insulators without moments, the bulk modulus was typically 6% from the measured one (167 crystals), and the shear modulus 4%, mostly too high (57)."}, "notes": ["The constants are the independent ones, in Voigt's notation, with x along a and y in the plane of a and b.", "The first three moduli are a polycrystal's, as Hill's means of Reuss's and Voigt's bounds, and they give the sound speeds and the Debye temperature. The hydrostatic bulk modulus is a single crystal's, in the limit of zero pressure. The minimum conductivity is Cahill's estimate of what vibrations alone would carry in the same solid fully disordered, at high temperature, and isn't the crystal's.", "An elastically stable crystal can still have unstable vibrations.", "The remaining notes are on the crystal's structure and ground state.", "A real form can lie above another if it is made at high pressure or temperature. DFT can also misrank two forms, as r²SCAN puts rutile above anatase, and hcp Co above bcc.", "The gap in r²SCAN is typically 20 to 30% too narrow, by our tests."], "structure": {"cell": {"a": 6.987, "c": 6.28}, "sites": [["Ca", "3c", 0.5, 0, 0], ["S", "3d", 0.5, 0, 0.5], ["O", "12k", 0.1363, 0.4472, 0.3082]], "relaxed_in": "r²SCAN", "starting_structure": "a measured one from the Crystallography Open Database"}, "values": {"bulk_modulus_GPa": 66.1, "shear_modulus_GPa": 37.4, "young_modulus_GPa": 94.4, "poisson_ratio": 0.26, "elastically_stable": true, "elastic_constants_GPa": {"C11": 110, "C12": 38.5, "C13": 37.9, "C33": 152, "C44": 33.9}, "density_g_per_cm3": 2.55, "hydrostatic_bulk_modulus_GPa": 65.5, "bulk_modulus_bounds_GPa": [65.5, 66.7], "shear_modulus_bounds_GPa": [37.0, 37.9], "universal_anisotropy_index": 0.14, "bulk_over_shear_modulus": 1.77, "young_moduli_along_x_y_z_GPa": [92.2, 92.2, 132], "linear_compressibilities_along_x_y_z_per_TPa": [5.78, 5.78, 3.71], "longitudinal_sound_speed_km_per_s": 6.74, "transverse_sound_speed_km_per_s": 3.83, "mean_sound_speed_km_per_s": 4.25, "debye_temperature_K": 517, "minimum_lattice_thermal_conductivity_W_per_m_K": 1.3}, "measured": ["Measured on CaSO4 (anhydrite, Cmcm): Poisson's ratio 0.27 (isotropic polycrystal average).", "Measured on CaSO4 (anhydrite, Cmcm): Poisson's ratio 0.27 (isotropic polycrystalline average).", "Measured on CaSO4 (anhydrite, Cmcm): Poisson's ratio 0.28 (isotropic polycrystalline average).", "Measured on CaSO4 (anhydrite, Cmcm): Young's modulus 87 GPa.", "Measured on CaSO4 (anhydrite, Cmcm): Young's modulus 79 GPa.", "Measured on CaSO4 (anhydrite, Cmcm): bulk modulus 54.9 GPa (298 K, adiabatic, Voigt-Reuss-Hill average).", "Measured on CaSO4 (anhydrite, Cmcm): bulk modulus 56.1 GPa (adiabatic).", "Measured on CaSO4 (anhydrite, Cmcm): bulk modulus 56 GPa.", "Measured: density 2558 kg/m³ (γ (soluble anhydrite), hexagonal, may retain under 0.05 H2O, X-ray density).", "Measured: density 2.58 g/cm³ (α-CaSO4 III (soluble anhydrite)).", "Measured on CaSO4 (Cmcm): longitudinal speed of sound 5.63 km/s (from the bulk and shear moduli).", "Measured on CaSO4 (Cmcm): longitudinal speed of sound 5.631 km/s (295 K, Voigt-Reuss-Hill average of measured elastic constants).", "Measured on CaSO4 (anhydrite, Cmcm): longitudinal speed of sound 6.01 km/s (isotropic polycrystalline average).", "Measured on CaSO4 (anhydrite, Cmcm): shear modulus 29.1 GPa.", "Measured on CaSO4 (anhydrite, Cmcm): shear modulus 29.3 GPa (298 K, Voigt-Reuss-Hill average).", "Measured on CaSO4 (anhydrite, Cmcm): shear modulus 29.1 GPa (isotropic polycrystal average).", "Measured on CaSO4 (Cmcm): transverse speed of sound 3.15 km/s (from the bulk and shear moduli).", "Measured on CaSO4 (anhydrite, Cmcm): transverse speed of sound 3.47 km/s (polycrystal, pore-free evaporite rock, mean value).", "Measured on CaSO4 (anhydrite, Cmcm): transverse speed of sound 3.13 km/s."], "ground_state": {"method": "r²SCAN", "program": "dft", "energy_above_hull_meV_per_atom": 13, "magnetic_order": "none"}, "notes_on_the_results": {"notes": ["The remaining notes are on the crystal's structure and ground state.", "The crystal lies 13 meV per atom above another structure of this formula, a measured one (COD 9017811) in space group Cmcm."]}, "run_times": {"this_property": ["r²SCAN relaxation in a fixed cell for the elastic constants, 5 runs (18 atoms, 5×5×5 k-mesh): from 10 s (2 steps) to 35 s (6 steps) on 16 vCPUs (AMD EPYC), summing to 1.7 min."]}}